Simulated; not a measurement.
{"material": "amorphous Hf₃₉La₃₁Zr₃₀ oxynitride with 38% N", "family": "amorphous high-κ oxides", "design": {"base": "Zr", "second": "La", "second_percent": 31, "third": "Hf", "third_percent": 39, "fourth": null, "fourth_percent": 0, "nitrogen": 38}, "nominal_atomic_percent": {"Hf": 15.29, "La": 12.15, "N": 23.1, "O": 37.69, "Zr": 11.76}, "method": "One cell of this glass, which learned potentials quenched from the melt and DFT then relaxed. One cell's values scatter about the glass's. Springs kept the hot anions from pairing. So fast a quench leaves more disorder than a real glass has, and the composition may really crystallise or unmix. VASP then calculated the cells in r²SCAN+rVV10 at one k-point, without spin. A cell counts as relaxed if no force is over 0.15 eV/Å. A learned potential proposes how the ions follow a strain or a field, and directions in which it slides are pinned. That can leave one cell's modulus a fifth too high. The moduli are Voigt's averages, an upper bound. Neighbours are counted within 1.32 times the cation's usual distance to its three nearest anions, and their means are over the cations. The mean bond length averages each kind of bond's median. The formation energy is from the elements' crystals and molecules, whose runs had their own cutoff and k-meshes, with no correction. The electrons' responses are plain r²SCAN's. The spectrum is of independent electrons on a finer mesh, with the empty bands raised by HSE06's shift. Tauc's line is fitted where α is 30,000 to 200,000 per cm, and no gap is given where it ends well below the cells' lowest transitions. The index is at 633 nm, from ε∞ in a finite field, with that spectrum's dispersion.", "check_against_measurements": {"summary": "Against measurements on dense films and bulk glasses of oxides and oxynitrides, this method's mean error, and its root-mean-square error in a change, were: density 1% low and 5% (45 cases); Young's modulus 18% low and 21% (29 cases); index 1% high and 3% (34 cases); dielectric constant κ 3% low and 37% (76 cases); Tauc gap 13% low and 23% (31 cases, and 1 with no value). Over amorphous materials of all sorts, they were 1% high and 2% for 50 bond lengths, and 1% high and 13% for 53 coordination numbers. No formation energy or thermal conductivity was compared.", "properties": {"density": {"bar": "met", "least_change_taken_as_resolved": "12%"}, "Young's modulus": {"bar": "missed, with an error in a change of 21% (23% among films), against a bar of 11% and 64% for predicting no change", "least_change_taken_as_resolved": "26%"}, "refractive index": {"bar": "missed, with an error in a change of 4.1% among films, against a bar of 3.5% and 19% for predicting no change", "least_change_taken_as_resolved": "7%"}, "dielectric constant κ": {"bar": "missed, with an error in a change of 37% (45% among films), against a bar of 15% and 90% for predicting no change", "least_change_taken_as_resolved": "57%"}, "Tauc gap": {"bar": "missed, with an error in a change of 23%, against a bar of 9% and 39% for predicting no change", "least_change_taken_as_resolved": "26%"}, "mean bond length": {"bar": "missed, with an error in a change of 2.7% among films, against a bar of 2% and 22% for predicting no change", "least_change_taken_as_resolved": "4%"}, "mean coordination number": {"bar": "missed, with an error in a change of 13% (15% among films), against a bar of 10% and 69% for predicting no change", "least_change_taken_as_resolved": "17%"}}}, "known_limit": "In the comparison with measurements, five of nine films with much La or Zr had a calculated κ of 1.6 to 1.8 times the measured one, though two of LaLuO₃ had a third too little. So a rise in κ that comes from adding either may not be real.", "atoms_in_the_cell": {"Hf": 16, "La": 12, "N": 24, "O": 38, "Zr": 12}, "density_g_per_cm3": 7.438, "youngs_modulus_gpa": 118.417, "mean_coordination": 6.125, "mean_bond_length_angstrom": 2.265, "formation_energy_ev_per_atom": -2.897, "static_dielectric_constant": 26.664, "refractive_index": 2.405, "tauc_gap_ev": 3.123, "bulk_modulus_gpa": 99.944, "shear_modulus_gpa": 45.457, "electronic_dielectric_constant": 5.437, "hse06_gap_between_levels_at_gamma_ev": 3.497, "failures": [], "structure_from_the_learned_potential": {"cubic_cell_side_angstrom": 11.361, "positions_angstrom": {"Hf": [[5.695, 6.231, 0.488], [7.604, 6.059, 3.465], [1.963, 9.976, 3.068], [10.667, 7.863, 3.471], [1.172, 10.411, 6.115], [10.912, 4.778, 2.381], [2.242, 3.743, 10.919], [3.27, 3.498, 7.362], [1.913, 0.239, 0.057], [8.947, 7.877, 10.288], [3.178, 1.093, 5.007], [0.937, 2.044, 2.572], [0.945, 9.184, 9.378], [5.016, 9.747, 5.185], [5.17, 0.165, 2.384], [6.553, 9.527, 7.977]], "La": [[1.63, 7.183, 0.831], [4.069, 3.965, 2.648], [8.689, 7.115, 6.764], [5.922, 2.102, 10.826], [8.302, 2.361, 2.707], [1.967, 7.038, 5.473], [10.176, 10.628, 1.418], [6.278, 1.557, 6.657], [3.558, 7.419, 8.616], [6.473, 5.21, 8.754], [9.306, 11.005, 9.016], [11.36, 5.628, 9.089]], "N": [[1.236, 2.117, 0.352], [3.042, 10.324, 4.803], [5.028, 10.797, 6.933], [2.428, 8.908, 10.641], [2.303, 1.017, 6.953], [10.852, 11.24, 6.952], [9.938, 5.041, 6.9], [8.586, 9.77, 11.21], [5.917, 5.607, 2.526], [0.404, 11.129, 10.057], [4.386, 5.211, 7.41], [8.479, 8.797, 8.514], [10.942, 3.048, 3.871], [1.81, 3.2, 8.977], [10.698, 4.412, 0.174], [11.092, 2.592, 6.704], [8.802, 4.732, 2.489], [0.466, 8.858, 4.89], [7.708, 7.027, 0.559], [6.413, 10.074, 3.13], [5.224, 8.218, 1.064], [3.424, 10.629, 1.628], [8.883, 5.833, 9.613], [9.11, 0.194, 3.867]], "O": [[1.795, 4.646, 6.287], [5.923, 1.999, 1.934], [3.828, 5.862, 4.379], [4.064, 3.313, 0.152], [5.122, 0.56, 4.458], [4.059, 8.032, 6.212], [0.027, 5.986, 4.207], [7.115, 5.477, 5.328], [8.969, 8.953, 2.508], [8.405, 2.733, 0.229], [7.168, 0.047, 8.465], [4.999, 6.453, 10.012], [10.988, 7.887, 10.305], [0.999, 0.06, 1.907], [4.573, 2.035, 8.328], [10.298, 1.65, 1.66], [4.955, 9.392, 9.27], [8.86, 7.584, 4.483], [8.54, 2.15, 5.944], [2.902, 1.895, 3.17], [6.387, 7.315, 7.41], [5.993, 10.9, 0.541], [5.842, 7.798, 4.335], [2.597, 8.007, 3.044], [0.353, 9.027, 2.112], [2.201, 9.843, 7.843], [7.162, 9.636, 5.982], [6.593, 4.507, 11.02], [1.523, 4.091, 2.09], [10.898, 6.676, 1.809], [1.933, 5.692, 10.433], [7.293, 3.08, 8.266], [10.087, 2.142, 9.156], [0.941, 0.546, 4.488], [3.671, 5.974, 1.381], [1.164, 7.417, 8.027], [3.664, 0.31, 10.358], [4.165, 2.764, 5.668]], "Zr": [[4.343, 9.695, 11.272], [4.492, 7.284, 2.896], [11.351, 4.277, 5.556], [5.263, 6.302, 5.859], [3.675, 0.042, 8.265], [10.357, 1.151, 5.288], [9.211, 3.236, 7.548], [7.212, 9.083, 1.22], [8.101, 9.85, 4.189], [10.488, 2.481, 11.174], [0.664, 1.584, 8.155], [8.568, 4.974, 0.174]]}}, "structure_relaxed_by_dft": {"cubic_cell_side_angstrom": 11.357, "positions_angstrom": {"Hf": [[5.674, 6.209, 0.488], [7.614, 6.061, 3.449], [1.956, 9.955, 3.059], [10.661, 7.86, 3.457], [1.175, 10.384, 6.104], [10.926, 4.762, 2.383], [2.254, 3.738, 10.916], [3.268, 3.506, 7.344], [1.923, 0.2, 0.05], [8.963, 7.87, 10.3], [3.167, 1.087, 5.008], [0.963, 2.031, 2.558], [0.921, 9.2, 9.361], [5.014, 9.753, 5.17], [5.159, 0.202, 2.393], [6.526, 9.518, 7.985]], "La": [[1.612, 7.183, 0.802], [4.09, 3.936, 2.655], [8.701, 7.15, 6.748], [5.971, 2.077, 10.779], [8.302, 2.338, 2.726], [1.963, 7.007, 5.472], [10.174, 10.645, 1.425], [6.254, 1.538, 6.663], [3.549, 7.409, 8.618], [6.493, 5.228, 8.748], [9.266, 11.017, 9.005], [0.018, 5.604, 9.058]], "N": [[1.252, 2.092, 0.34], [3.045, 10.311, 4.788], [5.019, 10.766, 6.952], [2.389, 8.991, 10.661], [2.296, 1.005, 6.95], [10.846, 11.215, 6.935], [9.87, 5.038, 6.896], [8.594, 9.782, 11.205], [5.907, 5.592, 2.538], [0.392, 11.165, 10.005], [4.387, 5.218, 7.416], [8.485, 8.8, 8.522], [10.962, 3.047, 3.876], [1.812, 3.199, 8.967], [10.709, 4.391, 0.191], [11.059, 2.59, 6.712], [8.814, 4.718, 2.5], [0.464, 8.853, 4.872], [7.732, 7.023, 0.617], [6.424, 10.093, 3.133], [5.239, 8.208, 1.072], [3.433, 10.611, 1.65], [8.899, 5.852, 9.628], [9.144, 0.204, 3.825]], "O": [[1.765, 4.654, 6.317], [5.926, 2.038, 1.977], [3.821, 5.849, 4.377], [4.09, 3.316, 0.105], [5.127, 0.529, 4.488], [4.04, 8.015, 6.214], [0.022, 5.988, 4.218], [7.118, 5.51, 5.329], [8.975, 8.978, 2.505], [8.404, 2.67, 0.214], [7.107, 0.063, 8.544], [5.021, 6.466, 9.998], [10.995, 7.892, 10.314], [1.014, 0.054, 1.9], [4.553, 2.021, 8.314], [10.33, 1.68, 1.675], [4.943, 9.382, 9.281], [8.838, 7.594, 4.46], [8.506, 2.115, 5.931], [2.936, 1.864, 3.146], [6.377, 7.35, 7.401], [5.975, 10.942, 0.551], [5.806, 7.811, 4.323], [2.565, 7.972, 3.028], [0.337, 9.034, 2.11], [2.198, 9.833, 7.84], [7.165, 9.675, 5.991], [6.62, 4.514, 11.012], [1.538, 4.065, 2.066], [10.912, 6.663, 1.817], [1.944, 5.701, 10.403], [7.262, 3.07, 8.294], [10.061, 2.172, 9.145], [0.962, 0.551, 4.489], [3.681, 5.969, 1.358], [1.134, 7.416, 8.012], [3.68, 0.327, 10.371], [4.159, 2.772, 5.634]], "Zr": [[4.366, 9.693, 11.294], [4.463, 7.267, 2.881], [11.316, 4.275, 5.562], [5.257, 6.305, 5.848], [3.672, 0.034, 8.286], [10.37, 1.147, 5.28], [9.169, 3.217, 7.529], [7.229, 9.078, 1.229], [8.114, 9.863, 4.195], [10.492, 2.463, 11.163], [0.657, 1.572, 8.169], [8.57, 4.972, 0.18]]}}, "run_times": ["melt and quench on the learned potential PET-MAD-S 1.6 (with VASP's single points, to correct its pressure), 6 runs (97 to 102 atoms): 8,054 to 9,071 s each on 4 vCPUs (AMD EPYC).", "r²SCAN+rVV10 relaxation in VASP, 6 runs (97 to 102 atoms): 474 to 3,366 s each on 16 vCPUs (AMD EPYC).", "r²SCAN response to a field in VASP, 4 runs (97 to 102 atoms): 3,848 to 6,515 s each on 16 vCPUs (AMD EPYC).", "r²SCAN+rVV10 force constants in VASP, 4 runs (97 to 102 atoms): 832 to 1,447 s each on 16 vCPUs (AMD EPYC, Intel Xeon).", "r²SCAN+rVV10 elastic constants in VASP, 6 runs (97 to 102 atoms): 1,630 to 5,291 s each on 16 vCPUs (AMD EPYC).", "HSE06 levels in VASP, 4 runs (97 to 102 atoms): 519 to 688 s each on 16 vCPUs (AMD EPYC).", "r²SCAN optical spectrum in VASP, 4 runs (97 to 102 atoms): 978 to 2,301 s each on 16 vCPUs (AMD EPYC)."]}